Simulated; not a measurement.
{"formula": "AgNO3", "space_group": "R3m", "property": "lattice thermal conductivity", "of": {"temperature_K": 300}, "method": {"name": "harmonic phonons by finite displacements in r²SCAN", "program": "Our DFT code for the forces and phonopy 4.13 for the interpolation, with our own scripts for the force constants and sums", "known_error": "In our tests of r²SCAN, 11 of 136 crystals with a measured structure had an imaginary mode, and in 7 crystals whose lowest mode was at 20i to 73i cm⁻¹, VASP's lay within 9 cm⁻¹ of it."}, "notes": ["Wavevectors q are in the reciprocal axes of the conventional cell.", "The remaining notes are on the crystal's structure and ground state.", "A real form can lie above another if it is made at high pressure or temperature. DFT can also misrank two forms, as r²SCAN puts rutile above anatase, and hcp Co above bcc.", "r²SCAN puts Cu's and Ag's filled d levels too high, so such a compound's gap is typically 0.8 to 1.5 eV too narrow, and can close."], "caution": "Some of these results are doubtful; see the notes after them.", "structure": {"cell": {"a": 5.087, "c": 8.172}, "sites": [["Ag", "3a", 0, 0, 0], ["N", "3a", 0, 0, 0.4203], ["O", "9b", 0.1423, 0.8577, 0.4179]], "relaxed_in": "r²SCAN", "starting_structure": "a calculated one from the Materials Project"}, "values": {"conductivity_W_per_m_K": null}, "ground_state": {"method": "r²SCAN", "program": "our DFT code", "energy_above_hull_meV_per_atom": 24, "magnetic_order": "none"}, "notes_on_the_results": {"notes": ["No conductivity was calculated, since the Boltzmann equation needs every phonon to be real.", "There are imaginary modes at 13 of the 13 wavevectors that were calculated. The lowest calculated mode is 153i cm⁻¹ at q = (0, 0, 3/2). It has 100% of its kinetic energy on O, and moves the atoms mostly perpendicular to c. O moves furthest. So the crystal would distort at 0 K, unless zero-point motion prevents it. Heat can make such a structure stable, which harmonic phonons can't show.", "The remaining notes are on the crystal's structure and ground state.", "The crystal lies 24 meV per atom above another structure of this formula, one from the Materials Project in space group Pbca."]}, "run_times": {"this_property": ["Our DFT code, r²SCAN single point, 31 runs: from 10 s (5 atoms, 8×8×8 k-mesh) to 38 s (10 atoms, 256 k-points) on 4 vCPUs (AMD EPYC), summing to 14 min.", "Our DFT code, r²SCAN single point, 80 runs (20 atoms, 128 k-points): 12 to 26 s each on 16 vCPUs (AMD EPYC), summing to 22 min.", "Our DFT code, r²SCAN DFPT permittivity and Born charges with their ground state (5 atoms, 7×7×7 k-mesh, further k-points of its own for the field's response): 12 s on 4 vCPUs (AMD EPYC).", "phonopy, phonon spectrum and thermal properties from given force constants (5 atoms): 2 s on 4 vCPUs (AMD EPYC).", "phonopy, phonon density of states from given force constants (5 atoms): 2 s on 4 vCPUs (AMD EPYC).", "Together these used 6.8 vCPU-hours."]}}